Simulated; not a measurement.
{"formula": "Nd2SiO5", "space_group": "P2_1/c", "property": "dielectric response", "method": {"name": "r²SCAN perturbation theory, at 0 K", "program": "our DFT code", "known_error": "In our tests against measurements, in r²SCAN, electronic permittivities of main-group and closed-shell compounds were typically 4% too high (65 crystals), and static ones under 20 were 4% off (85, mostly measured at room temperature); in oxides with 4f in the core, three electronic ones were within 7% and four static ones under 30 were 1 to 22% off."}, "notes": ["The indices and the reflectance, at normal incidence, hold well below the gap and above the vibrations, and the polarisability is by Clausius and Mossotti's relation. A single permittivity is a mean over directions, and the single index and the reflectance follow from the mean electronic permittivity. The principal indices are listed lowest first, and the birefringence is their spread.", "Tensors have x along a and y in the plane of a and b, and a Born tensor is that of the atom at its site's listed position, with a row for each direction of the field. An element's sites are numbered in the structure's order.", "The listed frequencies are harmonic, at Γ and transverse, with each degenerate set given once. Stability away from Γ wasn't calculated.", "The remaining notes are on the crystal's structure and ground state.", "Nd is calculated as trivalent, with its 4f electrons held in the core, so their moment and levels are left out. Its PAW file is pslibrary's, regenerated with an added f projector that was set by agreement with VASP.", "The gap in r²SCAN is usually too narrow, but the 4f levels that are left out, above all Pr's and Tb's, can really lie inside a wide gap, and make the real one narrower still."], "caution": "The crystal's structure or ground state is in some doubt; see the notes after the results.", "values": {"static_permittivity": 12.7, "electronic_permittivity": 3.62, "ionic_permittivity": 9.09, "refractive_index": 1.9, "principal_refractive_indices": [1.88, 1.893, 1.934], "birefringence": 0.054, "reflectance_below_the_gap": 0.097, "electronic_polarisability_Å3_per_formula_unit": 12.3, "static_permittivity_tensor": [[11.3, 0, 0.4], [0, 13.2, 0], [0.4, 0, 13.6]], "electronic_permittivity_tensor": [[3.56, 0, 0.07], [0, 3.58, 0], [0.07, 0, 3.71]], "born_charges_e": [{"site": "Nd1", "mean": 3.89, "tensor": [[3.46, 0.01, -0.01], [0.19, 3.99, 0.32], [-0.05, 0.36, 4.23]]}, {"site": "Nd2", "mean": 3.95, "tensor": [[4.13, -0.13, -0.06], [-0.09, 3.58, -0.02], [-0.03, 0, 4.16]]}, {"site": "Si", "mean": 3.16, "tensor": [[3.24, 0.23, 0.43], [0.04, 3.26, 0.11], [0.42, 0.14, 2.99]]}, {"site": "O1", "mean": -2.56, "tensor": [[-2.5, -0.32, -0.15], [-0.3, -2.51, 0], [-0.14, 0.02, -2.67]]}, {"site": "O2", "mean": -2.14, "tensor": [[-2.49, 0.38, -0.17], [0.44, -1.96, 0.09], [-0.14, 0.04, -1.98]]}, {"site": "O3", "mean": -2.14, "tensor": [[-2.08, -0.19, 0.14], [-0.22, -1.96, 0.4], [0.13, 0.44, -2.4]]}, {"site": "O4", "mean": -2.14, "tensor": [[-1.58, 0.22, -0.09], [0.14, -2.2, -0.25], [-0.12, -0.28, -2.63]]}, {"site": "O5", "mean": -2.03, "tensor": [[-2.18, 0.51, -0.09], [0.56, -2.2, -0.11], [-0.07, -0.13, -1.7]]}], "infrared_active_frequencies_cm-1": [92, 96, 104, 114, 116, 140, 153, 163, 176, 185, 188, 191, 211, 225, 235, 245, 249, 266, 267, 273, 285, 334, 341, 346, 362, 393, 404, 428, 437, 460, 474, 482, 488, 522, 524, 554, 561, 850, 853, 860, 867, 910, 917, 983, 1012], "permittivity_that_each_adds": [0.01, 0.13, 0.07, 0.25, 0.02, 0.35, 0.68, 0.07, 0.29, 0.01, 0.15, 0.39, 1.38, 0.65, 1.35, 0.76, 0.03, 0.0, 0.14, 0.07, 0.0, 0.52, 0.17, 0.14, 0.33, 0.26, 0.01, 0.0, 0.06, 0.07, 0.0, 0.07, 0.0, 0.05, 0.09, 0.01, 0.0, 0.02, 0.14, 0.03, 0.0, 0.06, 0.13, 0.07, 0.03], "other_optical_frequencies_cm-1": [91, 92, 97, 107, 107, 107, 137, 143, 151, 157, 162, 173, 180, 192, 211, 214, 222, 229, 235, 259, 265, 266, 285, 295, 331, 355, 371, 375, 382, 389, 407, 438, 446, 480, 486, 523, 530, 535, 551, 565, 849, 858, 860, 873, 915, 927, 1003, 1006], "highest_polar_longitudinal_frequency_cm-1": 1036}, "structure": {"cell": {"a": 9.267, "b": 7.298, "c": 6.899, "beta": 108.3}, "sites": [["Nd", "4e", 0.0218, 0.124, 0.2348], ["Nd", "4e", 0.39, 0.1522, 0.0923], ["Si", "4e", 0.2985, 0.5826, 0.0436], ["O", "4e", 0.1169, 0.1231, 0.9536], ["O", "4e", 0.1182, 0.6347, 0.9937], ["O", "4e", 0.2956, 0.0692, 0.3655], ["O", "4e", 0.3653, 0.0389, 0.7512], ["O", "4e", 0.4069, 0.7434, 0.5584]], "relaxed_in": "r²SCAN", "starting_structure": "a calculated one from the Materials Project"}, "ground_state": {"method": "r²SCAN", "program": "our DFT code", "energy_above_hull_meV_per_atom": 0, "magnetic_order_without_4f_moments": "none"}, "notes_on_the_results": {"notes": ["Of the 9.09 that the ions add to the mean permittivity, 1.38 comes from the vibration at 211 cm⁻¹ (kinetic energy 62% O, 27% Nd and 11% Si), 1.35 from that at 235 cm⁻¹ (51% O, 37% Nd and 12% Si) and 0.76 from that at 245 cm⁻¹ (85% O). The lowest vibration that adds 0.1 or more is at 96 cm⁻¹ (92% Nd), and adds 0.13. The polar vibrations' mean frequency, weighted by what each adds and taken over inverse squares, is 206 cm⁻¹.", "The lowest optical vibration's kinetic energy is 77% Nd and 19% O, and the highest one's 57% O and 43% Si.", "The structure's symmetry forbids piezoelectricity.", "The remaining notes are on the crystal's structure and ground state.", "Learned potentials relaxed some other structures of this formula and put them higher, and DFT didn't calculate them, so one may still be lower."]}, "run_times": {"this_property": ["Our DFT code, r²SCAN DFPT Γ-point phonons, permittivity and Born charges with their ground state (32 atoms, 24 k-points): 13 min on 16 vCPUs (AMD EPYC)."]}}